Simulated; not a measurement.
{"property": "core-level binding energies and their shifts (XPS)", "surface": "bare W(110)", "species": "SiI4 (silicon tetraiodide), after a reaction on the surface. It is split into Si (bonded to the surface's W) and 4 × I (bonded to the surface's W). Within the adsorbate 4 I–Si bonds opened.", "structure_from": "r²SCAN+rVV10 in our DFT code relaxed it, after a search with a learned potential. That search was for the whole adsorbate and met this product on the way, so other products may lie lower, and the barrier to it wasn't calculated. In that functional it lies at -9.16 eV from the clean slab and the free adsorbate.", "series": ["Core levels of the products of the adsorption of the compounds SiX4 on bare W(110), changing the ligands", "Core levels of the products of the adsorption of the compounds MI4 on bare W(110), changing the central atom M", "Core levels of the products of the adsorption of SiI4 on the close-packed faces of bare metals, changing the metal", "Core levels of the products of the adsorption of SiI4 on the metals, nitrides and oxides that meet in selective deposition, changing the surface"], "slab": "The slab was cut from the bulk crystal, with 4 atomic layers. The lowest 2 are held at the bulk's places. Here its cell has 64 W, Si and 4 I in all, on 1.13 nm², which makes 0.88 of the added species per nm².", "definition": "A binding energy is the energy that takes one electron out of that atom's core shell, with the other electrons relaxed and the nuclei held, as in the main line of an X-ray photoelectron spectrum (XPS). It counts from the Fermi level. For a shift from a gas, the clean face's work function is added. A shift is this line less the other, so that a positive one is a higher binding energy. Its initial-state part is the change in the depth of the shell's Kohn–Sham level without a hole, and its final-state part is the rest, which is negative where the hole is better screened. Satellites, multiplets and vibrations are left out.", "method": "Plane-wave PAW DFT in VASP 6.6.1, in r²SCAN, RPBE and PBEsol, all on that one structure, with a cutoff of 450 eV, real-space projectors, Gaussian smearing of 0.15 eV, a Γ-centred 3×3 mesh, and the Coulomb kernel cut off across the vacuum. The PAW files are W_sv_GW, Si_GW and I. Each energy is the difference of two self-consistent total energies, with and without the hole (ΔSCF). The hole is spherical and has no spin, and the rest of the core is frozen. The runs have no spin. The electron goes to the Fermi level. Our own classical correction, for a charge and its mirror image with the calculated dipole, takes out the repulsion of the hole's periodic images. Charges are Bader's, from critic2, and count the hole's own. They're only a rough guide to a shift, since a hole makes its atom's basin swell, and the border between two atoms of one element moves easily. So a species' gain of Bader electrons overstates what the hole draws from the slab, most of all where its atom is bonded to the surface. A bond here is a distance within about 0.4 Å of the sum of two covalent radii.", "scale": "The calculation gives only differences, so each functional is made to match one measured line of each element, which no shift depends on: Si 2p3/2 at 107.1 eV in SiH4 gas (our estimate from the 107.3 eV that Ozaki et al., 2016 give for Si 2p, which we take for the doublet's centre); I 3d5/2 at 627.56 eV in HI gas (as given by Beach, 1985); W 4f7/2 at 31.4 eV from the Fermi level in tungsten (as given by the X-Ray Data Booklet).", "known_errors": "Our lab check was on faces of metals, clean and with atoms or small molecules. r²SCAN missed 19 measured shifts of the substrate's own top atoms by 0.07 eV on average, or 20% of their mean size (RPBE by 0.06 eV and PBEsol by 0.06 eV), and by 0.1 at most, and had the right sign in 15 of the 15 of 0.2 eV or more. It missed 34 binding energies by 0.20 eV on average, or 0.05% (RPBE by 0.26 eV and PBEsol by 0.27 eV), and by 0.7 at most. In a change of those from one species or surface to another it missed by 0.29 eV, or 23% of the changes' mean size. That met our own marks. It had no case like this one, with such a species on this sort of substrate, so these values' errors may be larger. On the molecules by which we chose the PAW files, r²SCAN's shifts differed on average from those of all-electron PySCF, whose whole core relaxes, by 0.18 eV for Si (7%; 6 molecules; 0.11 eV in the final-state part alone), 0.05 eV for I (1%; 3 molecules; 0.32 eV in the final-state part alone) and 0.07 eV for W (1%; 4 molecules; 0.03 eV in the final-state part alone). In tests on Al, Cu or Ru, a line moved by 0.02 eV on average and 0.07 at most with the holes twice as far apart, at the same coverage (6 holes, in PBEsol); by 0.01 eV on average and 0.02 at most with a finer k-mesh (6 holes, in PBEsol); by 0.04 eV on average and 0.14 at most with a cutoff of 600 eV and exact projectors (6 holes, in r²SCAN). At the top of a tall species the holes' distance moved one by 0.11 eV. No thicker slab of a metal was tested. No shift of a surface species from a free molecule was checked against measurements, and such a one also has the error of the face's vacuum level. The lines are for this coverage, and include the field of the species in the other cells. In three PBEsol tests outside metals, a quarter of the coverage moved a line by 0.14 to 0.37 eV, or 14 to 27% of the species' change to the vacuum level. A line also depends on its structure: bonds 0.02 Å shorter moved one molecule's Hf 4f by 0.22 eV.", "substrate": {"about": "Its own lines are of a hole in a supercell of 64 atoms of the bulk crystal, at the slab's calculated lattice. The scales' crystals have lattices of their own, so even a pure metal's line can differ a little from the one that sets its scale.", "binding_energy_eV": {"W 4f7/2": {"r²SCAN": 31.39, "RPBE": 31.39, "PBEsol": 31.39}}, "clean_face's_work_function_eV": {"r²SCAN": 4.92, "RPBE": 4.68, "PBEsol": 4.92}, "work_function_with_the_species_in_r²SCAN_eV": 4.11}, "lines": [{"line": "Si 2p3/2", "atom": "Si1", "which_is": "Si, bonded to 4 W of the surface", "atoms_like_it_with_itself": 1, "bond_lengths_ang": {"surface W": [2.42, 2.48, 2.75, 2.83]}, "height_over_the_clean_face's_outermost_heavy_atom_ang": 1.8, "binding_energy_eV": {"r²SCAN": 97.99, "RPBE": 98.16, "PBEsol": 98.36}, "shifts": [{"from": "free SiI4's Si bonded to 4 I", "eV": {"r²SCAN": -5.88, "RPBE": -5.66, "PBEsol": -5.43}, "initial-state_part_in_r²SCAN_eV": -3.13, "final-state_part_in_r²SCAN_eV": -2.75}], "in_r²SCAN": {"bader_charge_without_and_with_the_hole_e": [-0.24, -0.8], "species'_gain_of_bader_electrons_with_the_hole": 1.54, "correction_for_the_hole's_images_already_included_eV": 0.0}}, {"line": "I 3d5/2", "atom": "I2", "which_is": "I, bonded to 3 W of the surface", "atoms_like_it_with_itself": 4, "bond_lengths_ang": {"surface W": [2.81, 2.82, 2.95]}, "height_over_the_clean_face's_outermost_heavy_atom_ang": 2.3, "binding_energy_eV": {"r²SCAN": 620.1, "RPBE": 620.17, "PBEsol": 620.17}, "shifts": [{"from": "free SiI4's I bonded to Si", "eV": {"r²SCAN": -1.5, "RPBE": -1.57, "PBEsol": -1.43}, "initial-state_part_in_r²SCAN_eV": 1.18, "final-state_part_in_r²SCAN_eV": -2.68}], "in_r²SCAN": {"bader_charge_without_and_with_the_hole_e": [-0.39, -0.06], "species'_gain_of_bader_electrons_with_the_hole": 0.77, "range_of_the_like_atoms'_initial-state_shifts_from_this_one_eV": [-0.15, 0.16], "correction_for_the_hole's_images_already_included_eV": 0.0}}, {"line": "W 4f7/2", "atom": "W3", "which_is": "surface W bonded to 10 W, and to Si and I of the species", "atoms_like_it_with_itself": 2, "bond_lengths_ang": {"W": "2.71 to 3.28", "species Si": [2.48], "species I": [2.95]}, "height_over_the_clean_face's_outermost_heavy_atom_ang": 0.1, "binding_energy_eV": {"r²SCAN": 31.21, "RPBE": 31.21, "PBEsol": 31.21}, "shifts": [{"from": "the substrate's own line", "eV": {"r²SCAN": -0.18, "RPBE": -0.18, "PBEsol": -0.18}, "initial-state_part_in_r²SCAN_eV": -0.09, "final-state_part_in_r²SCAN_eV": -0.09}], "in_r²SCAN": {"bader_charge_without_and_with_the_hole_e": [0.05, -0.59], "range_of_the_like_atoms'_initial-state_shifts_from_this_one_eV": [0.0, 0.21], "correction_for_the_hole's_images_already_included_eV": 0.0}}, {"line": "W 4f7/2", "atom": "W4", "which_is": "surface W bonded to 10 W, and to I of the species", "atoms_like_it_with_itself": 10, "bond_lengths_ang": {"W": "2.65 to 3.19", "species I": [2.82]}, "height_over_the_clean_face's_outermost_heavy_atom_ang": 0.0, "binding_energy_eV": {"r²SCAN": 31.17, "RPBE": 31.18, "PBEsol": 31.19}, "shifts": [{"from": "the substrate's own line", "eV": {"r²SCAN": -0.22, "RPBE": -0.21, "PBEsol": -0.2}, "initial-state_part_in_r²SCAN_eV": -0.1, "final-state_part_in_r²SCAN_eV": -0.12}], "in_r²SCAN": {"bader_charge_without_and_with_the_hole_e": [0.09, -0.49], "range_of_the_like_atoms'_initial-state_shifts_from_this_one_eV": [-0.04, 0.06], "correction_for_the_hole's_images_already_included_eV": 0.0}}, {"line": "W 4f7/2", "atom": "W5", "which_is": "surface W bonded to 10 W, and to Si of the species", "atoms_like_it_with_itself": 1, "bond_lengths_ang": {"W": "2.65 to 3.28", "species Si": [2.42]}, "height_over_the_clean_face's_outermost_heavy_atom_ang": 0.0, "binding_energy_eV": {"r²SCAN": 31.0, "RPBE": 31.01, "PBEsol": 31.02}, "shifts": [{"from": "the substrate's own line", "eV": {"r²SCAN": -0.39, "RPBE": -0.38, "PBEsol": -0.37}, "initial-state_part_in_r²SCAN_eV": -0.32, "final-state_part_in_r²SCAN_eV": -0.07}], "in_r²SCAN": {"bader_charge_without_and_with_the_hole_e": [-0.05, -0.71], "correction_for_the_hole's_images_already_included_eV": 0.0}}, {"line": "W 4f7/2", "atom": "W6", "which_is": "surface W bonded to 10 W, and to Si of the species", "atoms_like_it_with_itself": 1, "bond_lengths_ang": {"W": "2.70 to 3.19", "species Si": [2.75]}, "height_over_the_clean_face's_outermost_heavy_atom_ang": 0.0, "binding_energy_eV": {"r²SCAN": 31.26, "RPBE": 31.25, "PBEsol": 31.26}, "shifts": [{"from": "the substrate's own line", "eV": {"r²SCAN": -0.13, "RPBE": -0.14, "PBEsol": -0.13}, "initial-state_part_in_r²SCAN_eV": 0.04, "final-state_part_in_r²SCAN_eV": -0.17}], "in_r²SCAN": {"bader_charge_without_and_with_the_hole_e": [0.16, -0.43], "correction_for_the_hole's_images_already_included_eV": 0.0}}], "agreement_of_the_functionals": {"shifts_whose_sign_they_agree_on": 6, "shifts_whose_sign_they_disagree_on": 0, "their_mean_span": "0.11 eV, or 8% of the shifts' mean size"}, "clean_face's_top_atoms'_binding_energies_in_r²SCAN_eV": ["W bonded to 10 W, 0.0 Å deep: 31.16", "W bonded to 14 W, 2.2 Å deep: 31.40"], "structure": {"about": "In Å, with z along the outward normal. The atoms with lines are numbered, and the rest of the species and the slab's nearest atoms follow.", "cell_ang": [[10.951, 0.0, 0.0], [-3.65, 10.325, 0.0], [0.0, 0.0, 20.0]], "atoms": ["Si1 0.00 0.00 0.00", "I2 2.50 2.50 0.48", "W3 0.92 1.46 -1.78", "W4 3.70 1.40 -1.82", "W5 -0.94 -1.23 -1.86", "W6 1.76 -1.14 -1.79", "I 5.91 5.62 0.45", "I -3.54 0.54 0.53", "I -6.90 -2.73 0.45", "W -1.85 -2.47 -4.02", "W -6.44 -1.12 -1.85", "W -4.60 1.48 -1.82", "W 2.73 0.15 -3.99", "W -3.63 -1.17 -1.82", "W 4.55 2.71 -4.02", "W -0.01 0.14 -4.00", "W 7.33 6.56 -1.84", "W -1.78 1.40 -1.71", "W 0.92 -2.45 -4.02", "W 1.82 2.73 -4.01", "W -0.05 4.03 -1.85", "W -8.26 -3.74 -1.82", "W 2.70 4.05 -1.85", "W 4.51 6.64 -1.81", "W 5.50 3.99 -1.85", "W -5.46 -3.77 -1.80", "W 5.47 0.15 -4.01", "W -2.75 0.13 -3.99", "W -0.91 2.71 -3.99", "W 3.64 -2.44 -4.00"]}, "run_times": ["the ground state of a slab in VASP, in PBEsol and then RPBE and then r²SCAN (69 atoms): 4,834 s on 16 vCPUs (Intel Xeon).", "a core hole of a slab in VASP, in PBEsol and then RPBE and then r²SCAN, 6 runs (69 atoms): 5,178 to 10,801 s each on 16 vCPUs (AMD EPYC, Intel Xeon)."]}